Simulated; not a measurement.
{"material": "amorphous SiO₂/largely crystalline HfO₂ with an oxide layer of 50% Be and 50% La, at 3.6×10¹⁴ cations/cm²", "family": "thinner and thicker dipole layers between amorphous silica and largely crystalline hafnia", "design": {"dopant": "La", "codopant": "Be", "share": 50, "cations": 4}, "added_cations_1e14_per_cm2": {"Be": 1.81, "La": 1.81}, "method": "Learned potentials made this structure. NEP89 quenched the two films, and PET-MAD relaxed them, and then, with every mass set to 25 u, melted the middle of the stack at 5000 K, held it at 3200 K for 4.5 ps, cooled it to 1400 K in 9 ps and then to 100 K, and relaxed it. r²SCAN at 500 eV (PAW, Γ point, dipole correction) then relaxed it for up to 12 steps, towards 0.12 eV/Å. Atoms tagged 0 stayed where the potentials put them, and those tagged 2 moved as one body. The undoped stacks' and crystalline oxides' values were calculated beforehand in the DFT code, with the same PAW files. A threshold shift is the vacuum step of a blank, which is the same stack with a layer of HfO₂, less this stack's. The blank's layer has as many cations as this one. What HSE06 adds to the blank is taken from a blank with eight. No cell was tested for whether bonds still join the silica to the hafnia.", "check_against_measurements": "At this dose the method failed its check. With La, Al and Y, mean shifts from the blank were 0.165 V off, where predicting no shift gives 0.166, though the three came out in the measured order. From the stack with no layer, which wasn't the check's zero, they were 0.05 V off. The measured values were interpolated or scaled from other doses, and the other elements and quantities are unchecked at this one. No measured shift was compared for Be. Measured with La alone, in other stacks: −55 mV for each 10¹⁴/cm² (Suarez-Segovia et al., IEEE Electron Device Letters), and −0.35 V from a cap of unknown dose (Sato et al., VLSI Symposium 2008).", "limits": "There is no silicon channel, gate metal or fixed charge, and the layer was put at the interface by hand. The potentials have no explicit long-range electrostatics. PET-MAD's energies favour large dipoles more than r²SCAN's do, so it probably exaggerates differences between layers. The slab's free faces can set its gap. The melt's height is fixed by an assumed volume for each oxide, which the added thickness mostly repeats.", "note": "This is one small glass. Its step scatters from glass to glass by 0.6 to 1.2 V, depending on the layer, so only the mean of many is a prediction. A state's shares are as the DFT code divides it among the atoms, and another division would give other shares.", "zero_of_the_shifts": "The blank only adds HfO₂ to HfO₂, which should shift nothing, yet its vacuum step lies 0.21 ± 0.05 V from that of the stack with no layer, for an unknown cause. So the zero of these shifts is unsure by about that much, and those from the blank were mostly more negative than the measured ones.", "threshold_shift_of_all_cells_V": {"mean": -0.301, "standard_error": 0.077, "cells": 127, "mean_from_the_stack_with_no_layer": -0.089}, "r2SCAN": {"vacuum_step_hafnia_less_silica_eV": 0.523, "slab_gap_eV": 3.357, "highest_filled_state_shares": {"O": 0.95, "Si": 0.0, "Hf": 0.05, "Be": 0.0, "La": 0.0}, "lowest_empty_state_shares": {"O": 0.49, "Si": 0.06, "Hf": 0.12, "Be": 0.01, "La": 0.32}, "threshold_shift_V": -2.094, "largest_force_left_eV_per_angstrom": 0.056, "dopants": {"Be": {"effective_coordination_number": 2.62, "oxygen_bond_angstrom": 1.513, "share_of_its_oxygens_on_Si": 0.5, "share_of_its_oxygens_on_Hf": 0.5}, "La": {"effective_coordination_number": 4.31, "oxygen_bond_angstrom": 2.346, "share_of_its_oxygens_on_Si": 0.6, "share_of_its_oxygens_on_Hf": 0.6}}, "Si_O_Si_bridges": 41, "oxygens_on_one_Si": 14, "O_O_bonds": 0}, "structure_from_the_learned_potentials": {"cell_angstrom": [10.5, 10.5, 27.0], "elements": "O O O O O Si Si O O O O O O O Si O O Si O O O Si Si Si Si O O Si O O O Si O Si O O O O O O O Si O O O Si O Si O O Si Si O O Si O Si O O Si Si O O O Si O Si O O Si O Si Hf Hf Hf Hf Hf O O O O Hf O O Hf O Hf Hf Hf O O O O Hf O Hf O O O O O O O O O O O O O O O Hf Hf O Hf O Hf O O O Hf O Hf O O O O Hf O Hf O Hf Hf Hf O O O O O O O O O Hf O O O Be O O La Be La", "tags": "111011110011111000011110100010110000011011011000010000010010110001100001212121212122212122111222111222212211211212212212111122111111212212212211111111111", "positions_angstrom": [[2.239, 5.953, 12.221], [2.296, 7.511, 10.177], [2.186, 4.811, 9.841], [6.349, 4.383, 5.533], [6.869, 9.103, 8.761], [2.82, 6.04, 10.714], [1.278, 1.776, 12.804], [4.401, 5.91, 10.593], [3.03, 7.819, 5.885], [0.044, 4.913, 8.263], [0.045, 0.517, 9.46], [4.828, 3.45, 12.449], [7.272, 10.16, 13.1], [6.728, 5.027, 11.37], [3.467, 0.603, 11.015], [4.617, 9.996, 6.054], [5.6, 1.878, 5.539], [1.66, 4.864, 8.32], [2.139, 3.711, 7.288], [1.064, 2.986, 13.847], [6.105, 7.7, 11.481], [6.126, 3.517, 11.498], [2.449, 8.803, 9.178], [7.954, 4.515, 5.797], [5.983, 6.332, 10.674], [3.749, 8.804, 8.234], [10.024, 2.492, 7.219], [2.183, 3.877, 5.667], [5.959, 3.079, 9.939], [4.959, 3.397, 7.613], [6.51, 0.49, 10.56], [9.89, 1.641, 10.398], [3.728, 3.622, 5.237], [8.817, 10.15, 5.933], [9.662, 0.844, 5.202], [1.021, 2.878, 5.071], [1.15, 9.013, 8.232], [0.134, 10.359, 16.542], [6.497, 6.491, 9.145], [2.187, 6.271, 7.725], [0.35, 2.261, 11.53], [2.576, 6.778, 13.607], [5.723, 0.973, 8.012], [9.686, 8.582, 9.876], [2.449, 10.008, 10.299], [6.803, 7.678, 8.084], [1.872, 5.429, 5.258], [10.202, 9.527, 8.716], [5.679, 7.827, 6.915], [2.708, 1.573, 12.06], [5.149, 3.364, 5.985], [10.038, 2.383, 5.591], [9.385, 9.998, 7.435], [8.171, 4.303, 7.413], [5.798, 0.552, 6.43], [3.934, 1.538, 9.723], [9.48, 3.697, 8.161], [8.848, 3.365, 5.051], [7.221, 2.395, 12.177], [4.233, 8.568, 6.72], [8.038, 8.922, 14.153], [9.224, 2.898, 9.585], [7.244, 10.468, 6.05], [8.555, 5.945, 5.281], [9.135, 7.288, 6.0], [2.256, 5.752, 14.854], [5.072, 2.318, 8.853], [8.223, 7.359, 7.359], [0.26, 7.228, 6.178], [1.817, 6.752, 6.213], [8.934, 8.699, 5.199], [7.409, 0.752, 11.822], [0.946, 1.457, 21.513], [6.7, 6.149, 15.574], [3.541, 3.207, 20.428], [9.395, 8.753, 17.324], [8.789, 6.707, 20.405], [8.944, 3.14, 18.284], [2.424, 4.956, 20.132], [0.548, 7.894, 16.497], [7.669, 4.958, 20.12], [10.083, 1.493, 17.754], [4.911, 3.211, 21.901], [7.354, 10.201, 21.938], [6.206, 1.456, 21.524], [5.813, 7.577, 16.741], [3.542, 6.709, 20.425], [9.129, 5.003, 17.514], [8.787, 10.207, 20.404], [2.098, 3.205, 21.949], [8.942, 6.888, 18.143], [0.908, 0.33, 13.492], [4.121, 7.248, 13.507], [6.206, 4.957, 21.521], [10.156, 3.207, 21.88], [0.95, 4.954, 21.515], [6.936, 7.719, 14.074], [6.936, 5.062, 17.39], [0.729, 4.968, 16.932], [4.951, 1.463, 19.942], [4.951, 8.457, 19.941], [7.355, 6.707, 21.936], [2.096, 6.707, 21.941], [8.244, 9.154, 15.741], [7.67, 8.456, 20.117], [10.198, 1.46, 19.923], [4.004, 3.299, 18.205], [8.685, 5.345, 15.58], [10.199, 8.461, 19.925], [5.328, 0.676, 16.834], [3.336, 2.89, 15.585], [6.207, 8.454, 21.52], [4.623, 9.16, 16.717], [7.354, 3.208, 21.938], [0.95, 8.458, 21.512], [4.852, 5.129, 15.827], [3.539, 10.21, 20.424], [4.91, 10.21, 21.896], [2.855, 0.289, 15.803], [2.095, 10.208, 21.945], [2.034, 6.593, 16.7], [9.906, 2.626, 15.97], [3.52, 1.432, 17.414], [3.454, 6.368, 18.115], [10.157, 6.708, 21.879], [4.91, 6.709, 21.901], [1.498, 2.142, 17.439], [4.957, 4.995, 17.874], [8.971, 0.688, 11.401], [5.313, 8.734, 13.007], [6.627, 4.653, 14.155], [1.368, 3.372, 15.805], [8.787, 3.208, 20.405], [1.474, 9.587, 15.251], [2.423, 1.459, 20.13], [10.198, 4.955, 19.927], [8.868, 10.394, 18.298], [2.425, 8.461, 20.131], [4.949, 4.962, 19.942], [4.425, 10.163, 11.908], [10.154, 10.213, 21.878], [7.67, 1.456, 20.126], [3.512, 10.114, 18.265], [4.918, 3.544, 14.461], [5.296, 9.791, 14.816], [1.662, 8.129, 13.636], [6.22, 2.091, 14.817], [5.711, 0.713, 15.359], [3.002, 8.229, 15.968], [9.416, 8.625, 13.451], [8.404, 3.293, 14.345], [6.423, 10.385, 9.207], [0.3, 9.028, 11.821]]}, "structure_after_r2SCAN": {"cell_angstrom": [10.5, 10.5, 27.0], "elements": "O O O O O Si Si O O O O O O O Si O O Si O O O Si Si Si Si O O Si O O O Si O Si O O O O O O O Si O O O Si O Si O O Si Si O O Si O Si O O Si Si O O O Si O Si O O Si O Si Hf Hf Hf Hf Hf O O O O Hf O O Hf O Hf Hf Hf O O O O Hf O Hf O O O O O O O O O O O O O O O Hf Hf O Hf O Hf O O O Hf O Hf O O O O Hf O Hf O Hf Hf Hf O O O O O O O O O Hf O O O Be O O La Be La", "tags": "111011110011111000011110100010110000011011011000010000010010110001100001212121212122212122111222111222212211211212212212111122111111212212212211111111111", "positions_angstrom": [[2.281, 6.048, 12.218], [2.297, 7.562, 10.166], [2.193, 4.858, 9.84], [6.349, 4.383, 5.533], [6.86, 9.111, 8.747], [2.83, 6.098, 10.703], [1.368, 1.999, 12.676], [4.412, 6.0, 10.566], [3.03, 7.819, 5.885], [0.044, 4.913, 8.263], [0.012, 0.52, 9.443], [4.805, 3.634, 12.298], [7.275, 10.444, 13.061], [6.78, 5.139, 11.29], [3.479, 0.689, 10.947], [4.617, 9.996, 6.054], [5.6, 1.878, 5.539], [1.66, 4.864, 8.32], [2.139, 3.711, 7.288], [1.158, 3.268, 13.631], [6.127, 7.803, 11.466], [6.13, 3.657, 11.404], [2.451, 8.847, 9.183], [7.954, 4.515, 5.797], [5.984, 6.44, 10.667], [3.749, 8.804, 8.234], [10.024, 2.492, 7.219], [2.183, 3.877, 5.667], [5.991, 3.151, 9.871], [4.959, 3.397, 7.613], [6.685, 0.622, 10.468], [9.96, 1.715, 10.356], [3.728, 3.622, 5.237], [8.817, 10.15, 5.933], [9.662, 0.844, 5.202], [1.021, 2.878, 5.071], [1.15, 9.013, 8.232], [0.117, 10.84, 16.459], [6.487, 6.511, 9.128], [2.187, 6.271, 7.725], [0.566, 2.383, 11.289], [2.563, 7.006, 13.532], [5.723, 0.973, 8.012], [9.661, 8.593, 9.865], [2.44, 10.092, 10.259], [6.803, 7.678, 8.084], [1.872, 5.429, 5.258], [10.202, 9.527, 8.716], [5.679, 7.827, 6.915], [2.831, 1.658, 12.052], [5.149, 3.364, 5.985], [10.038, 2.383, 5.591], [9.385, 9.998, 7.435], [8.171, 4.303, 7.413], [5.798, 0.552, 6.43], [3.911, 1.623, 9.657], [9.48, 3.697, 8.161], [8.848, 3.365, 5.051], [7.232, 2.584, 12.091], [4.233, 8.568, 6.72], [8.027, 9.319, 14.166], [9.199, 2.926, 9.569], [7.244, 10.468, 6.05], [8.555, 5.945, 5.281], [9.135, 7.288, 6.0], [2.149, 6.036, 14.798], [5.1, 2.34, 8.838], [8.223, 7.359, 7.359], [0.26, 7.228, 6.178], [1.817, 6.752, 6.213], [8.934, 8.699, 5.199], [7.475, 0.966, 11.778], [0.747, 2.094, 21.257], [6.588, 6.511, 15.395], [3.342, 3.845, 20.172], [9.338, 9.322, 17.289], [8.59, 7.344, 20.149], [8.832, 3.702, 18.017], [2.225, 5.593, 19.877], [0.405, 8.372, 16.369], [7.47, 5.595, 19.864], [10.015, 2.059, 17.534], [4.712, 3.849, 21.646], [7.154, 10.839, 21.682], [6.006, 2.093, 21.268], [5.544, 7.866, 16.598], [3.342, 7.346, 20.17], [9.034, 5.567, 17.343], [8.588, 10.844, 20.148], [1.899, 3.842, 21.694], [8.769, 7.455, 17.954], [0.88, 0.596, 13.356], [4.117, 7.463, 13.461], [6.007, 5.594, 21.266], [9.957, 3.844, 21.624], [0.751, 5.592, 21.259], [6.969, 8.081, 14.021], [6.837, 5.564, 17.212], [0.585, 5.426, 16.774], [4.752, 2.101, 19.687], [4.752, 9.095, 19.686], [7.156, 7.345, 21.68], [1.897, 7.345, 21.686], [8.104, 9.679, 15.722], [7.471, 9.094, 19.862], [9.999, 2.098, 19.668], [3.847, 3.941, 17.949], [8.59, 5.781, 15.386], [10.0, 9.098, 19.669], [5.239, 1.069, 16.674], [3.295, 3.241, 15.394], [6.008, 9.092, 21.264], [4.451, 9.584, 16.621], [7.155, 3.846, 21.682], [0.751, 9.096, 21.257], [4.757, 5.473, 15.618], [3.34, 10.848, 20.169], [4.711, 10.848, 21.641], [2.794, 0.694, 15.631], [1.896, 10.845, 21.69], [1.838, 7.054, 16.575], [9.911, 3.082, 15.697], [3.487, 1.987, 17.227], [3.27, 6.99, 17.943], [9.958, 7.346, 21.624], [4.711, 7.346, 21.646], [1.449, 2.666, 17.207], [4.841, 5.66, 17.649], [9.065, 0.905, 11.474], [5.325, 8.929, 12.965], [6.539, 5.014, 13.98], [1.351, 3.869, 15.575], [8.588, 3.845, 20.149], [1.399, 10.002, 15.14], [2.224, 2.097, 19.874], [9.999, 5.593, 19.671], [8.717, 11.041, 18.061], [2.226, 9.098, 19.876], [4.75, 5.599, 19.686], [4.532, 10.266, 11.71], [9.955, 10.85, 21.623], [7.47, 2.094, 19.871], [3.316, 10.666, 18.059], [4.878, 3.855, 14.306], [5.211, 10.106, 14.685], [1.65, 8.344, 13.48], [6.178, 2.422, 14.673], [5.664, 1.038, 15.218], [2.876, 8.629, 15.784], [9.451, 8.992, 13.576], [8.337, 3.702, 14.195], [6.479, 10.414, 9.195], [0.222, 9.188, 11.813]]}, "run_times": ["melt and quench of 2 cells with the learned potential PET-MAD, 64 runs (153 atoms): 1,815 to 4,744 s each on 4 vCPUs (AMD EPYC, Intel Xeon).", "r²SCAN relaxation, 127 runs (153 atoms): 96 to 649 s each on 16 vCPUs (AMD EPYC, Intel Xeon).", "HSE06 single point, 4 runs (153 atoms): 370 to 755 s each on 16 vCPUs (AMD EPYC, Intel Xeon)."]}